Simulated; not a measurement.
{"formula": "BaSrMgTeO6", "space_group": "F-43m", "property": "Seebeck coefficient against doping and temperature", "of": {"carriers": "electrons"}, "method": {"name": "Boltzmann equation at a constant relaxation time, on r²SCAN's bands with spin–orbit coupling", "program": "The DFT code and BoltzTraP2 26.3.1", "known_error": "In our only tests with gaps over 1 eV in r²SCAN, on three oxides and TiCoSb, whose gaps reach 2.2 eV, it fell short of all 14 measured coefficients, typically by a third."}, "notes": ["BoltzTraP2 interpolated the bands from 66 k-points that symmetry leaves distinct, and misses further points near the edges by about 1 meV.", "Each mass is that of one parabolic band with as many electrons and the same conductivity or Seebeck coefficient.", "While one sign of carrier conducts, the coefficient depends on how the relaxation time changes with energy, and not on its length. The second set of values has scattering in proportion to the density of states, which in doped crystals missed measurements by more, nearly always falling short, and sometimes had the wrong sign.", "The highest power factor is sought among the dopings of 10¹⁷ to 10²¹ per cm³ that give the coefficient the carriers' own sign, and leave the Fermi level within 0.5 eV of the gap.", "Doping only moves the Fermi level in the static crystal's bands, which is crude at 10²¹ per cm³. Phonon drag and polarons are left out, and whether the crystal can be so doped or so heated isn't calculated.", "The remaining notes are on the crystal's structure and ground state.", "The gap in r²SCAN is typically 20 to 30% too narrow, by our tests."], "caution": "Some of these results are doubtful; see the notes after them.", "structure": {"cell": {"a": 8.035}, "sites": [["Ba", "4a", 0, 0, 0], ["Sr", "4b", 0.5, 0.5, 0.5], ["Mg", "4c", 0.25, 0.25, 0.25], ["Te", "4d", 0.75, 0.75, 0.75], ["O", "24g", 0.5102, 0.25, 0.25]], "relaxed_in": "r²SCAN", "starting_structure": "a calculated one from the Materials Project"}, "values": {"net_doping_per_cm3": [1e+18, 1e+19, 1e+20, 1e+21], "seebeck_coefficient_microvolt_per_K": {"300 K": [-371, -184, -55, null], "600 K": [-462, -267, -103, null], "900 K": [-516, -320, -142, null]}, "seebeck_coefficient_with_scattering_by_density_of_states_microvolt_per_K": {"300 K": [-321, -142, -32, null], "600 K": [-411, -219, -66, null], "900 K": [-463, -268, -97, null]}, "conductivity_over_relaxation_time_1e18_per_ohm_m_s": {"300 K": [0.071, 0.71, 6.5, null], "600 K": [0.068, 0.68, 6.4, null], "900 K": [0.066, 0.65, 6.2, null]}, "fermi_level_above_the_conduction_band_bottom_eV": {"300 K": [-0.04, 0.03, 0.19, null], "600 K": [-0.15, -0.02, 0.18, null], "900 K": [-0.27, -0.09, 0.16, null]}, "conductivity_mass_in_electron_masses": {"300 K": [0.4, 0.4, 0.43, null], "600 K": [0.41, 0.41, 0.44, null], "900 K": [0.43, 0.43, 0.45, null]}, "seebeck_mass_in_electron_masses": {"300 K": [0.39, 0.39, 0.4, null], "600 K": [0.39, 0.39, 0.4, null], "900 K": [0.4, 0.4, 0.41, null]}, "highest_power_factor_over_relaxation_time_1e10_W_per_m_K2_s": {"300 K": 2.5, "600 K": 7.0, "900 K": 13}, "doping_at_that_power_factor_per_cm3": {"300 K": 2e+19, "600 K": 6e+19, "900 K": 1e+20}, "seebeck_coefficient_at_that_power_factor_microvolt_per_K": {"300 K": -130, "600 K": -135, "900 K": -137}, "gap_of_these_bands_eV": 3.14}, "ground_state": {"method": "r²SCAN", "program": "dft", "energy_above_hull_meV_per_atom": 11, "magnetic_order": "none"}, "notes_on_the_results": {"notes": ["The bands have a gap of 3.14 eV, against a gap of 3.14 eV without spin–orbit coupling.", "Within 0.3 eV of their bottom, the conduction bands have minima at Γ (one valley).", "A null Seebeck coefficient at one doping is where the Fermi level would lie over 0.5 eV beyond the gap, which wasn't calculated."]}, "run_times": {"this_property": ["r²SCAN+SOC single point with band energies, 2 runs (10 atoms, 4×4×4 k-mesh): 21 s (bands at 10 k-points) and 28 s (bands at 20 k-points) on 4 vCPUs (Intel Xeon).", "r²SCAN+SOC single point with band energies (10 atoms, 4×4×4 k-mesh, bands at 64 k-points): 8 s on 16 vCPUs (AMD EPYC).", "BoltzTraP2, band interpolation and Boltzmann transport (10 atoms, 16 bands, 66 irreducible k-points): 8 s on 4 vCPUs (AMD EPYC).", "BoltzTraP2, band interpolation and search for valleys (10 atoms, 16 bands, 66 irreducible k-points): 3 s on 4 vCPUs (AMD EPYC).", "Together these used 6.1 vCPU-minutes."]}}